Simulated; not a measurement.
{"formula": "CaSeO4", "space_group": "I4_1/a", "property": "large polarons", "method": {"name": "r²SCAN, by Fröhlich's model and Feynman's solution of it, from the band masses, the Born charges and the vibrations at Γ", "program": "dft", "known_error": "In our tests on six simple semiconductors and halides, the electrons' coupling lay within 20% of the value that follows from measurements in five (listed by Devreese, arXiv:cond-mat/0004497) and was half of it in CuCl (whose measured phonon we took from memory), and holes, edges of d or f bands and compounds of Pb, Bi or Po weren't tested."}, "notes": ["Spin–orbit coupling is left out. Where the edge is made of the p, d or f levels of Se, it can change a mass severalfold, and the other values change with the mass.", "Masses are in electron masses, at the polar phonons' energy from each band edge, and α is the Fröhlich coupling. The model leaves out short-range forces, which can trap a carrier whatever its α.", "Here k is in the reciprocal vectors of the cell that is given.", "The remaining notes are on the crystal's structure and ground state.", "The gap in r²SCAN is typically 20 to 30% too narrow, by our tests."], "caution": "Some of these results are doubtful; see the notes after them.", "values": {"electron_frohlich_coupling": 2.65, "electron_polaron_binding_meV": 151, "electron_polaron_mass_m_e": 0.95, "hole_frohlich_coupling": 10.9, "hole_polaron_binding_meV": null, "hole_polaron_mass_m_e": null, "mean_longitudinal_polar_phonon_meV": 55}, "structure": {"origin_choice": 2, "cell": {"a": 5.055, "c": 11.631}, "sites": [["Ca", "4a", 0, 0.25, 0.125], ["Se", "4b", 0, 0.25, 0.625], ["O", "16f", 0.1318, 0.0089, 0.7014]], "relaxed_in": "r²SCAN", "starting_structure": "a calculated one from the Materials Project"}, "ground_state": {"method": "r²SCAN", "program": "dft", "energy_above_hull_meV_per_atom": 0, "magnetic_order": "none"}, "notes_on_the_results": {"notes": ["ε∞ is 3.11 and ε₀ is 9.63, and 1/ε∞ − 1/ε₀, as a mean over directions, is 0.218. The longitudinal polar modes that screen most lie between 27 and 115 meV. One mean stands for them only roughly.", "Electrons, at Γ: the conductivity mass is 0.56, and α uses ⟨√m⟩² = 0.56. Summed over the polar modes, α is 2.65, and with a mean phonon of 55 meV the length √(ħ/2mω) is 11.1 Å. The polaron is bound by 151 meV, and its mass is 0.95.", "Holes, at a point near k = (0.12, 0.22, 0): the conductivity mass is 8.5, and α uses ⟨√m⟩² = 9.4. Summed over the polar modes, α is 10.87, and with a mean phonon of 55 meV the length √(ħ/2mω) is 2.7 Å. The polaron is bound by 846 meV, and its mass is 1900. The polaron's binding and mass count as no value, since so strongly coupled a carrier may well trap itself and hop, which a large polaron's model doesn't describe."]}, "run_times": {"this_property": ["r²SCAN DFPT Γ-point phonons, permittivity and Born charges with their ground state (12 atoms, 75 k-points): 56 s on 16 vCPUs (AMD EPYC).", "r²SCAN single point with band energies, 2 runs (12 atoms, 75 k-points): 6 s (bands at 1 k-point) and 7 s (bands at 49 k-points) on 4 vCPUs.", "r²SCAN single point with band energies (12 atoms, 75 k-points, bands at 197 k-points): 8 s on 16 vCPUs (Intel Xeon).", "Together these used 18 vCPU-minutes."]}}